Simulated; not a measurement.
{"formula": "Mo2Te3Se", "space_group": "P3m1", "property": "electronic permittivity and Born charges", "method": {"name": "HSE06 perturbation theory, with the ions held, on the structure from r²SCAN+rVV10", "program": "dft", "known_error": "In our tests of HSE06 on 19 crystals without moments, the electronic permittivity was typically 2% from the measured one, and at worst 35% too low."}, "notes": ["The indices and the reflectance, at normal incidence, hold well below the gap and above the vibrations, and the polarisability is by Clausius and Mossotti's relation. A single permittivity is a mean over directions, and the single index and the reflectance follow from the mean electronic permittivity. The principal indices are listed lowest first, and the birefringence is their spread.", "Tensors have x along a and y in the plane of a and b, and a Born tensor is that of the atom at its site's listed position, with a row for each direction of the field. An element's sites are numbered in the structure's order.", "The structure's stability wasn't tested in HSE06.", "The values leave out spin–orbit coupling.", "The remaining notes are on the crystal's structure and ground state.", "Without spin–orbit coupling, a narrow gap in r²SCAN+rVV10 of a compound of Sb, Te, Hg or Tl can be too wide as well as too narrow."], "caution": "Some of these results are doubtful; see the notes after them.", "values": {"electronic_permittivity": 14.5, "refractive_index": 3.81, "principal_refractive_indices": [2.805, 4.228, 4.228], "birefringence": 1.423, "reflectance_below_the_gap": 0.342, "electronic_polarisability_Å3_per_formula_unit": 28.5, "electronic_permittivity_tensor": [[17.9, 0, 0], [0, 17.9, 0], [0, 0, 7.87]], "born_charges_e": [{"site": "Mo1", "mean": -2.1, "tensor": [[-2.55, 0, 0], [0, -2.55, 0], [0, 0, -1.2]]}, {"site": "Mo2", "mean": -2.61, "tensor": [[-3.32, 0, 0], [0, -3.32, 0], [0, 0, -1.19]]}, {"site": "Te1", "mean": 1.36, "tensor": [[1.67, 0, 0], [0, 1.67, 0], [0, 0, 0.74]]}, {"site": "Te2", "mean": 1.23, "tensor": [[1.64, 0, 0], [0, 1.64, 0], [0, 0, 0.43]]}, {"site": "Te3", "mean": 1.41, "tensor": [[1.72, 0, 0], [0, 1.72, 0], [0, 0, 0.79]]}, {"site": "Se", "mean": 0.7, "tensor": [[0.84, 0, 0], [0, 0.84, 0], [0, 0, 0.43]]}]}, "structure": {"cell": {"a": 3.481, "c": 13.903}, "sites": [["Mo", "1a", 0, 0, 0], ["Mo", "1b", "1/3", "2/3", 0.4844], ["Te", "1a", 0, 0, 0.3535], ["Te", "1a", 0, 0, 0.6149], ["Te", "1b", "1/3", "2/3", 0.8683], ["Se", "1b", "1/3", "2/3", 0.114]], "relaxed_in": "r²SCAN+rVV10", "starting_structure": "a calculated one from the Materials Project"}, "ground_state": {"method": "r²SCAN+rVV10", "program": "dft", "energy_above_hull_meV_per_atom": 21, "magnetic_order": "none"}, "notes_on_the_results": {"notes": ["Where the gap without exact exchange is narrow or closed, as it is here, HSE06's electronic permittivity can be far off.", "The remaining notes are on the crystal's structure and ground state.", "Learned potentials relaxed some other structures of this formula and put them higher, and DFT didn't calculate them, so one may still be lower."]}, "run_times": {"this_property": ["HSE06 single point (6 atoms, 98 k-points): 18 s on 16 vCPUs (AMD EPYC).", "HSE06 DFPT permittivity and Born charges with their ground state (6 atoms, 98 k-points, further k-points of its own for the field's response): 1.7 min on 32 vCPUs (Intel Xeon).", "Together these used 59 vCPU-minutes."]}}